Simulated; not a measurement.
{"formula": "Sr3AsN", "space_group": "C2/m", "property": "electric field gradients and quadrupole couplings", "method": {"name": "r²SCAN+rVV10", "program": "dft", "known_error": "In our tests on 74 crystals, 83 quadrupole couplings of various elements lay typically 10% from the measured ones, and within 25% four times in five, though small ones can be far off."}, "notes": ["The gradients are for atoms at rest. Vzz is the tensor's principal value of largest size. A coupling is the size of eQVzz/h, for the isotope's tabulated quadrupole moment Q (Stone, IAEA, INDC(NDS)-0833, 2021). A site's number counts its element's sites in the structure's order."], "caution": "Some of these results are doubtful; see the notes after them.", "values": {"sites": {"Sr1": {"Vzz_1e21_V_per_m2": -8.68, "asymmetry": 0.35, "isotope": "87Sr", "quadrupole_coupling_size_MHz": 64.0, "highest_NQR_line_MHz": 10.6}, "Sr2": {"Vzz_1e21_V_per_m2": -6.82, "asymmetry": 0.65, "isotope": "87Sr", "quadrupole_coupling_size_MHz": 50.3, "highest_NQR_line_MHz": 8.09}, "As": {"Vzz_1e21_V_per_m2": 7.77, "asymmetry": 0.62, "Vzz_axis": "at 68° to its shortest bond (to Sr)", "isotope": "75As", "quadrupole_coupling_size_MHz": 58.4, "highest_NQR_line_MHz": 31.0}, "N1": {"Vzz_1e21_V_per_m2": -1.54, "asymmetry": 0.85, "isotope": "14N", "quadrupole_coupling_size_MHz": 0.762, "highest_NQR_line_MHz": 0.733}, "N2": {"Vzz_1e21_V_per_m2": -1.66, "asymmetry": 0.73, "isotope": "14N", "quadrupole_coupling_size_MHz": 0.823, "highest_NQR_line_MHz": 0.768}}}, "structure": {"cell": {"a": 12.061, "b": 6.931, "c": 6.308, "beta": 97.14}, "sites": [["Sr", "4i", 0.1613, 0, 0.307], ["Sr", "8j", 0.0802, 0.2403, 0.7799], ["As", "4i", 0.3341, 0, 0.7576], ["N", "2a", 0, 0, 0], ["N", "2c", 0, 0, 0.5]], "relaxed_in": "r²SCAN+rVV10", "starting_structure": "a calculated one from the Alexandria database"}, "ground_state": {"method": "r²SCAN+rVV10", "program": "dft", "energy_above_hull_meV_per_atom": 55, "magnetic_order": "none"}, "notes_on_the_results": {"notes": ["By Löwdin's projections, As's p orbital along the axis of Vzz holds 1.30 electrons, and the two across it 1.36 each on average. These counts move charge from anions to cations, so they compare only between sites with like neighbours, and to about 0.03 electron. In our tests an imbalance of under 0.2 electron followed the gradient poorly.", "Where the asymmetry is near 1, Vzz's sign and axis say little.", "The remaining notes are on the crystal's structure and ground state.", "The crystal's relaxation began in space group P-1 with 10 atoms in the primitive cell, and ended within 0.03 Å of the higher symmetry of space group C2/m.", "The crystal lies 55 meV per atom above another structure of this formula, one built by analogy with a form of Ca₃AsN, in space group Pnma.", "At its size, the gap in r²SCAN+rVV10 is typically 20 to 40% too narrow, by our tests, and can be under half the real one."]}, "run_times": {"this_property": ["r²SCAN+rVV10 single point with electric field gradients (10 atoms, 150 k-points): 10 s on 16 vCPUs (AMD EPYC).", "r²SCAN+rVV10 single point (10 atoms, 150 k-points): 12 s on 16 vCPUs (AMD EPYC).", "Together these used 5.9 vCPU-minutes."]}}